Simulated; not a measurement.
{"formula": "YWMnSi2", "space_group": "I-4m2", "property": "plasma frequency and Fermi velocity", "method": {"name": "r²SCAN", "program": "The DFT code and BoltzTraP2 26.3.1", "known_error": "In our tests on 28 metals, its plasma frequencies missed the measured ones by 13% in the median and were mostly too high, most of all in the magnets Fe and FeSn, at 1.7 and 2.6 times the measured."}, "notes": ["BoltzTraP2 interpolated the bands from 210 irreducible k-points. The sums over the Fermi surface are at 300 K, without spin–orbit coupling. The plasma frequency is Drude's, unscreened. All electrons are taken to have one mean free path λ, which isn't calculated. Correlations that make electrons heavier are left out.", "These are the figures of the magnetic order that is given, and can change much with that order.", "The remaining notes are on the crystal's structure and ground state.", "r²SCAN can give a metal moments that are too large, or that the real one lacks, and can choose the wrong order."], "structure": {"cell": {"a": 3.942, "c": 10.968}, "sites": [["Y", "2a", 0, 0, 0], ["W", "2c", 0, 0.5, 0.25], ["Mn", "2d", 0, 0.5, 0.75], ["Si", "4e", 0, 0, 0.3893]], "relaxed_in": "r²SCAN", "starting_structure": "a calculated one from the Alexandria database"}, "values": {"plasma_frequency_eV": 2.7, "rms_fermi_velocity_1e5_m_per_s": 2.94, "resistivity_times_mean_free_path_1e-16_ohm_m2": 21.8, "lowest_plasma_frequency_eV": 2.15, "highest_plasma_frequency_eV": 2.94, "resistivity_times_mean_free_path_along_best_axis_1e-16_ohm_m2": 19.7, "resistivity_times_mean_free_path_along_worst_axis_1e-16_ohm_m2": 27.6, "spin_polarisation_of_current_percent": -35}, "ground_state": {"method": "r²SCAN", "program": "dft", "energy_above_hull_meV_per_atom": 56, "magnetic_order": "ferromagnetic"}, "notes_on_the_results": {"notes": ["The plasma frequency is 2.94 eV in the ab plane and 2.15 along c, with a root mean square of 2.70.", "The resistivity times λ is 19.7 × 10⁻¹⁶ Ω m² in the ab plane and 27.6 along c, with a harmonic mean of 21.8.", "The mean plasma frequency is 1.54 eV for the majority spin and 2.22 eV for the minority spin, which add in squares. In these sums the two spins have 0.31 and 0.25 states per eV and atom, with root-mean-square velocities of 2.25 and 3.62 × 10⁵ m/s. With one relaxation time, the current's spin polarisation is 35%, in favour of the minority spin."]}, "run_times": {"this_property": ["r²SCAN single point with band energies (5 atoms, 1,568 k-points, bands at 89 k-points, spin-polarised): 60 s on 4 vCPUs (Intel Xeon).", "r²SCAN single point with band energies, 2 runs (5 atoms, 1,568 k-points, spin-polarised): 20 s (bands at 210 k-points) and 33 s (bands at 320 k-points) on 16 vCPUs (Intel Xeon).", "BoltzTraP2, band interpolation and Boltzmann transport, 2 runs (5 atoms, 8 bands): 5 s (89 irreducible k-points) and 5 s (210 irreducible k-points) on 4 vCPUs (AMD EPYC).", "Together these used 19 vCPU-minutes."]}}